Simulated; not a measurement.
{"formula": "Fe8Al", "space_group": "I4/mmm", "property": "magnetic ground state among collinear orders", "method": {"name": "r²SCAN", "program": "dft", "known_error": "On metals of V to Ni other than oxides and halides in our tests, it told rightly whether a magnet has a net moment or is an antiferromagnet in 82 of 96, made strong magnets' net moments 14% too large on average, and gave moments to 13 of 22 that have no magnetic order."}, "notes": ["The moments are spins alone, and a site's is that within a sphere whose radius is about 0.4 of its atom's shortest bond.", "A label such as Fe1 counts that element's sites, in the structure's order.", "Moments that are too large can reverse the polarisation's sign, as they do in iron.", "r²SCAN puts the magnetic metals Cr, Fe and Co too low in energy beside many of their compounds, so one that has been made can seem unstable, most of all where that element is among its competing phases.", "In our tests r²SCAN made most magnetic metals' net moments too large, a few by over half. A weak moment can be several times too large, and even a large one may not be real."], "caution": "Some of these results are doubtful; see the notes after them.", "values": {"magnetic_order": "ferromagnetic", "kind_of_order_is_decided_in_this_method": true, "net_moment_μB_per_formula_unit": 20.61, "magnetisation_T": 2.24, "site_moments_μB": {"Fe1": 2.69, "Fe2": 2.77, "Al": -0.15}, "spin_polarisation_at_fermi_level_percent": -47, "list_of_orders": [{"order": "parallel spins", "energy_meV_per_magnetic_atom": 0}, {"order": "spins opposed in 1/4 of the Fe1–Fe1 pairs at 2.42 Å and 1/4 of the Fe1–Fe2 pairs at 2.49 Å", "energy_meV_per_magnetic_atom": 145}, {"order": "spins opposed in all of the Fe1–Fe1 pairs at 2.42 Å and half of the Fe1–Fe2 pairs at 2.49 Å", "energy_meV_per_magnetic_atom": 227}]}, "structure": {"cell": {"a": 8.53, "c": 2.953}, "sites": [["Fe", "8h", 0.3297, 0.3297, 0], ["Fe", "8i", 0.3329, 0, 0], ["Al", "2a", 0, 0, 0]], "relaxed_in": "r²SCAN", "starting_structure": "a calculated one from the Alexandria database"}, "ground_state": {"method": "r²SCAN", "program": "dft", "energy_above_hull_meV_per_atom": 28}, "notes_on_the_results": {"notes": ["By their coarse meshes of k-points, the list's energies can be several meV off.", "The polarisation is averaged over about 0.1 eV, and is negative since it favours the minority spin.", "This is the lowest state found from 11 collinear starts. The list's distances and energies, per Fe, are from rougher runs with fewer k-points, on the structure relaxed from parallel spins. With the two compared states relaxed and with the full k-points, the best other state of short period (spins opposed in all of the Fe1–Fe1 pairs at 2.42 Å and none of Fe1–Fe2 at 2.49 Å) lies 220 meV per Fe higher. An order that turns over less often, as with two layers up and two down, lies closer to parallel spins, at +127 meV per Fe with the full k-points, but isn't counted as the best other state. The list leaves out further states, from +234 up."]}}